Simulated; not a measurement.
{"formula": "Sc3Nb", "space_group": "Pmm2", "property": "relaxed structure and formation energy", "method": {"name": "r²SCAN", "program": "dft", "known_error": "On alloys and other crystals with few anions or none in our tests, it missed measured formation enthalpies by 0.05 eV per atom and volumes by 1.5% on average. Its competing phases and elements may have used any of our builds. Put on one zero, their energies agreed within 0.13 meV per atom in nine of ten, but about one magnetic run in fifty ended in another state."}, "notes": ["A learned potential took the relaxation's first steps, and DFT finished it. No distortion of lower symmetry was looked for, except any that an order of spins or orbitals brings, so the crystal may be unstable against one.", "The hull is built from a list of measured and predicted phases of these elements, in the same method. Most of those were relaxed by a learned potential and then loosely by DFT, which in a few left the potential's cell as it was.", "In our tests the cohesive energies of 22 transition metals missed by 0.4 eV per atom on average, and a compound carries its elements' errors in proportion.", "The states at the Fermi level are averaged over about 0.1 eV.", "A label such as Sc1 counts that element's sites, in the structure's order.", "The formation energy is relative to hcp Sc (ferromagnetic in r²SCAN, unlike the real metal; the moments lower that metal by about 40 meV per Sc atom) and bcc Nb."], "caution": "Some of these results are doubtful; see the notes after them.", "structure": {"cell": {"a": 3.147, "b": 5.029, "c": 5.646}, "sites": [["Sc", "1a", 0, 0, 0], ["Sc", "1b", 0, 0.5, 0.3205], ["Sc", "1c", 0.5, 0, 0.5224], ["Nb", "1d", 0.5, 0.5, 0.8279]], "relaxed_in": "r²SCAN", "before_relaxation": {"source": "a calculated one from the Alexandria database", "space_group": "Pmm2", "cell": {"a": 3.147, "b": 5.007, "c": 5.618}, "sites": [["Sc", "1a", 0, 0, 0], ["Sc", "1b", 0, 0.5, 0.3211], ["Sc", "1c", 0.5, 0, 0.5212], ["Nb", "1d", 0.5, 0.5, 0.8311]]}}, "values": {"formation_energy_eV_per_atom": 0.122, "energy_above_hull_meV_per_atom": 122, "cohesive_energy_eV_per_atom": 4.51, "band_gap_eV": 0.0, "states_at_fermi_level_per_eV_per_atom": 0.91, "unenhanced_sommerfeld_coefficient_mJ_per_K2_per_mol_of_atoms": 2.15, "density_g_per_cm3": 4.23, "volume_Å3_per_atom": 22.33, "magnetic_order": "ferromagnetic", "kind_of_order_is_decided_in_this_method": false, "net_moment_μB_per_formula_unit": 0.66, "dimensions_of_bonding": 3, "is_polar": true, "nearest_neighbours_Å": {"Sc–Nb": 3.05, "Sc–Sc": 3.1}, "neighbours": {"Sc1": "8 Sc at 3.10 to 3.34 Å and 4 Nb at 3.12 Å [anticuboctahedron]", "Sc2": "8 Sc (2 at 3.10, 2 at 3.15 and 4 at 3.18 Å) and 4 Nb (2 at 3.20 and 2 at 3.27 Å) [anticuboctahedron]", "Sc3": "2 Nb at 3.05 Å and 10 Sc at 3.12 to 3.34 Å [anticuboctahedron]", "Nb": "10 Sc at 3.05 to 3.27 Å and 2 Nb at 3.15 Å [anticuboctahedron]"}, "lowest_mixture_of_other_formulas": [{"formula": "Sc", "share_of_atoms": 0.75}, {"formula": "Nb", "share_of_atoms": 0.25}], "energy_above_that_mixture_meV_per_atom": 122}, "notes_on_the_results": {"notes": ["Another structure of this formula, one from the Materials Project in space group I4/mmm, lies 21 meV per atom above the crystal.", "The magnetic order is undecided, since a rougher run with opposed spins, which are slight within the atomic spheres, ended near or below parallel spins and wasn't followed up. DFT often gives a metal weak moments that the real one lacks, so this one's may not be real."]}, "run_times": {"relaxation_and_ground_state": ["The learned potential PET-MAD, first guess at the structure, which DFT may not use (4 atoms): 8 s on 4 vCPUs (AMD EPYC).", "r²SCAN single point, 13 runs: from 12 s (4 atoms, 360 k-points, light settings) to 1.9 min (8 atoms, 192 k-points, spin-polarised, light settings) on 4 vCPUs (Intel Xeon), summing to 13 min.", "r²SCAN single point, 2 runs (16 atoms, spin-polarised, light settings): 74 s (96 k-points) and 88 s (100 k-points) on 16 vCPUs (Intel Xeon).", "r²SCAN relaxation, 3 runs (4 atoms): from 21 s (2,420 k-points, 4 steps) to 66 s (2,340 k-points, spin-polarised, 5 steps) on 16 vCPUs (Intel Xeon), summing to 1.9 min.", "r²SCAN relaxation (4 atoms, 432 k-points, 5 steps): 24 s on 4 vCPUs (Intel Xeon).", "r²SCAN single point with band energies (4 atoms, 2,340 k-points, bands at 405 k-points, spin-polarised): 42 s on 16 vCPUs (Intel Xeon).", "Together these used 2.3 vCPU-hours."]}}